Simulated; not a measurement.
{"formula": "SrPt(PO4)2", "space_group": "C2/m", "property": "elastic stiffness", "method": {"name": "r²SCAN, from the stresses under strains of about 1% with the atoms relaxed, at 0 K", "program": "dft", "known_error": "In our tests of r²SCAN on semiconductors and insulators without moments, the bulk modulus was typically 6% from the measured one (167 crystals), and the shear modulus 4%, mostly too high (57)."}, "notes": ["The constants are the independent ones, in Voigt's notation, with x along a and y in the plane of a and b.", "The first three moduli are a polycrystal's, as Hill's means of Reuss's and Voigt's bounds, and they give the sound speeds and the Debye temperature. The hydrostatic bulk modulus is a single crystal's, in the limit of zero pressure. The minimum conductivity is Cahill's estimate of what vibrations alone would carry in the same solid fully disordered, at high temperature, and isn't the crystal's.", "An elastically stable crystal can still have unstable vibrations.", "The values leave out spin–orbit coupling.", "The remaining notes are on the crystal's structure and ground state.", "In our tests on compounds of Rh, Ir, Pd, Pt or Au with oxygen or a halogen, the gap in r²SCAN was typically 30 to 50% narrower than HSE06's, which may itself be too wide."], "values": {"bulk_modulus_GPa": 80.0, "shear_modulus_GPa": 44.3, "young_modulus_GPa": 112, "poisson_ratio": 0.27, "elastically_stable": true, "elastic_constants_GPa": {"C11": 114, "C12": 41.9, "C13": 32.9, "C22": 226, "C23": 88.9, "C33": 137, "C44": 53.8, "C55": 44.3, "C66": 40.6, "C15": -13.2, "C25": -21.1, "C35": -20.3, "C46": -23.1}, "density_g_per_cm3": 5.14, "hydrostatic_bulk_modulus_GPa": 70.6, "bulk_modulus_bounds_GPa": [70.6, 89.4], "shear_modulus_bounds_GPa": [40.0, 48.6], "universal_anisotropy_index": 1.3, "bulk_over_shear_modulus": 1.8, "young_moduli_along_x_y_z_GPa": [102, 164, 97.0], "linear_compressibilities_along_x_y_z_per_TPa": [7.33, 1.44, 5.39], "longitudinal_sound_speed_km_per_s": 5.2, "transverse_sound_speed_km_per_s": 2.94, "mean_sound_speed_km_per_s": 3.27, "debye_temperature_K": 417, "minimum_lattice_thermal_conductivity_W_per_m_K": 1.1}, "structure": {"cell": {"a": 7.9, "b": 5.192, "c": 7.467, "beta": 93.97}, "sites": [["Sr", "2a", 0, 0, 0], ["Pt", "2c", 0, 0, 0.5], ["P", "4i", 0.3707, 0, 0.7092], ["O", "4i", 0.2497, 0, 0.541], ["O", "4i", 0.3039, 0, 0.8933], ["O", "8j", 0.0132, 0.2554, 0.2997]], "relaxed_in": "r²SCAN", "starting_structure": "a calculated one, made by putting other elements into a structure from the Materials Project or the Crystallography Open Database and relaxing it with the learned potential PET-OMat"}, "ground_state": {"method": "r²SCAN", "program": "dft", "energy_above_hull_meV_per_atom": 0, "magnetic_order": "none"}, "run_times": {"this_property": ["r²SCAN relaxation in a fixed cell for the elastic constants, 9 runs (12 atoms, 128 k-points): from 10 s (2 steps) to 17 s (6 steps) on 16 vCPUs (AMD EPYC), summing to 2.0 min."]}}